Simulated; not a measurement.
{"material": "amorphous Zr₀.₆Zn₀.₄O₁.₆ on 4H-SiC", "family": "amorphous insulators on GaN and silicon carbide", "design": {"channel": "4H-SiC", "host": "Zr", "guest": "Zn", "share": 0.4, "nitrogen": 0}, "what": "one cell of amorphous Zr₀.₆Zn₀.₄O₁.₆", "formula": "Zn17Zr25O67", "method": "Quenched from the melt with the learned potential PET-MAD, which also gave the vibrations, and relaxed with its cell in r²SCAN (our DFT code). The gap with vibrations is from one snapshot, so its difference from the gap at rest is noisy. A gap is at Γ. It passes over one filled level for every 20 anions, and up to as many empty ones that are spread over fewer than ten atoms. The optical permittivity is from r²SCAN in VASP.", "check_against_measurements": {"summary": "Barriers for holes were compared with 18 photoemission values from three groups, mostly of simple oxides on GaN. A change of insulator within one group's values was 0.63 eV off, against 1.03 eV for predicting no change, but among the metal oxides alone it was hardly better than predicting no change. Barriers for electrons failed the same check (1.6 eV off, no better than no change), and oxynitrides, the interface's own dipole and the other properties are unchecked.", "properties": {"barrier for holes": {"bar": "missed, with an error in a change of 0.63 eV, where 0.5 was allowed and predicting no change gives 1.03", "least_change_taken_as_resolved": "0.65 eV"}}, "failed": {"barrier for electrons": "an error in a change of 1.63 eV, against a bar of 0.50 and 1.60 for predicting no change"}}, "known_limit": "Against 12 measured cases on GaN and SiC, ten of this method's conduction edges were within about 0.8 eV, as often high as low. MgO's was about 3 eV too low, and that of an oxide of Al and Ti 1.5 eV too high. So a change in the barrier for electrons between insulators was no better than predicting none.", "caveats": ["By our own rule, a cell is partly crystallised if its cations' strongest Bragg peak is over half a perfect crystal's. Glassy ones have 0.15 to 0.4 of it, and some lie between.", "The hybrid's gaps of these glasses can miss those of real films by about 2 eV either way. Silica's is 9.9 eV against a measured 8.9 (Afanas'ev and Stesmans, 2000), and MgO's barriers on GaN are 2.3 eV for holes and 0.1 for electrons, against a measured 1.2 and 2.8 (Supardan and colleagues, 2019)."], "quench_ps": 14.7, "partly_crystallised": false, "density_g_cm3": 5.497, "optical_permittivity_zz": 4.472, "gap_ev": {"r2scan": 3.662, "hse06": 4.82, "dielectric_dependent_pbe0": 5.307, "dielectric_dependent_pbe0_with_vibrations": 4.916}, "cations": {"Zn": {"anions_around": 4.235, "median_bond_angstrom": 1.995}, "Zr": {"anions_around": 6.56, "median_bond_angstrom": 2.136}}, "largest_force_left_ev_angstrom": 0.049, "structure_from_learned_potential": {"lattice_angstrom": [[11.152, 0.0, 0.0], [0.0, 11.152, 0.0], [0.0, 0.0, 11.152]], "sites_fractional": [["O", 0.6876, 0.5929, 0.8765], ["O", 0.7691, 0.7883, 0.071], ["O", 0.1741, 0.528, 0.7327], ["O", 0.9683, 0.36, 0.9381], ["O", 0.4081, 0.8226, 0.1293], ["O", 0.626, 0.8692, 0.268], ["Zr", 0.6132, 0.2656, 0.0206], ["Zr", 0.3472, 0.49, 0.0221], ["Zr", 0.0478, 0.6716, 0.0232], ["O", 0.991, 0.7545, 0.1943], ["Zr", 0.2346, 0.2519, 0.6052], ["O", 0.4972, 0.1655, 0.9096], ["O", 0.6315, 0.6296, 0.1623], ["Zr", 0.5877, 0.5128, 0.2965], ["Zr", 0.2333, 0.4346, 0.321], ["O", 0.3619, 0.1759, 0.4733], ["Zn", 0.2414, 0.7329, 0.4758], ["Zr", 0.9247, 0.3767, 0.1369], ["O", 0.4097, 0.102, 0.7084], ["O", 0.933, 0.9911, 0.9634], ["Zn", 0.0104, 0.773, 0.7019], ["Zn", 0.5812, 0.7943, 0.112], ["Zr", 0.7266, 0.9765, 0.3636], ["O", 0.7791, 0.5248, 0.3216], ["O", 0.7063, 0.4539, 0.5701], ["O", 0.1563, 0.8667, 0.4094], ["Zn", 0.4673, 0.8917, 0.332], ["O", 0.4041, 0.7414, 0.3944], ["O", 0.2719, 0.2565, 0.7875], ["O", 0.8811, 0.2821, 0.2916], ["Zn", 0.0716, 0.9142, 0.8987], ["O", 0.7124, 0.7084, 0.6298], ["O", 0.1341, 0.1006, 0.5514], ["O", 0.3651, 0.6455, 0.9128], ["Zr", 0.4711, 0.2321, 0.3199], ["O", 0.3507, 0.9362, 0.8601], ["Zn", 0.997, 0.8454, 0.3478], ["O", 0.7493, 0.1474, 0.9779], ["O", 0.642, 0.3325, 0.8189], ["Zn", 0.2747, 0.103, 0.8829], ["O", 0.6067, 0.6287, 0.4322], ["O", 0.8889, 0.1503, 0.7438], ["O", 0.631, 0.3385, 0.3401], ["Zr", 0.8239, 0.6804, 0.2135], ["Zr", 0.7691, 0.9717, 0.0354], ["Zn", 0.5164, 0.4216, 0.5382], ["Zn", 0.3507, 0.7065, 0.2348], ["O", 0.9214, 0.4535, 0.4896], ["O", 0.0793, 0.3317, 0.6804], ["O", 0.3651, 0.3908, 0.6316], ["Zr", 0.0776, 0.4921, 0.5721], ["O", 0.0979, 0.3916, 0.2095], ["Zn", 0.6626, 0.4993, 0.7388], ["Zr", 0.3512, 0.5682, 0.7446], ["O", 0.5716, 0.9583, 0.0224], ["O", 0.9669, 0.6456, 0.5988], ["O", 0.4166, 0.434, 0.8574], ["O", 0.1571, 0.8111, 0.0081], ["O", 0.4314, 0.4283, 0.3745], ["O", 0.124, 0.8978, 0.7355], ["O", 0.8075, 0.0217, 0.2047], ["O", 0.7469, 0.3752, 0.0815], ["Zr", 0.509, 0.0642, 0.5606], ["Zn", 0.7877, 0.724, 0.9011], ["O", 0.1672, 0.3529, 0.4703], ["O", 0.562, 0.2531, 0.6007], ["O", 0.1533, 0.5371, 0.9723], ["O", 0.3293, 0.721, 0.632], ["O", 0.2827, 0.0823, 0.057], ["Zr", 0.9553, 0.0735, 0.5879], ["O", 0.5116, 0.4285, 0.0899], ["Zn", 0.9491, 0.1179, 0.2662], ["Zr", 0.9331, 0.1744, 0.9178], ["O", 0.9866, 0.2007, 0.1049], ["O", 0.1095, 0.168, 0.9077], ["Zr", 0.2372, 0.0309, 0.4031], ["O", 0.307, 0.2777, 0.2451], ["O", 0.536, 0.1802, 0.1579], ["O", 0.7169, 0.8899, 0.8586], ["Zr", 0.7915, 0.3353, 0.4345], ["Zr", 0.5129, 0.7357, 0.5606], ["O", 0.9148, 0.0018, 0.4131], ["O", 0.8202, 0.1878, 0.531], ["Zn", 0.3239, 0.8047, 0.974], ["O", 0.5117, 0.5753, 0.6526], ["Zr", 0.7229, 0.8808, 0.6802], ["O", 0.9091, 0.5611, 0.1015], ["O", 0.5273, 0.8503, 0.712], ["O", 0.179, 0.5763, 0.4404], ["O", 0.302, 0.5562, 0.1913], ["O", 0.8389, 0.7567, 0.3842], ["Zr", 0.1778, 0.2069, 0.1251], ["Zn", 0.2928, 0.8918, 0.6905], ["Zr", 0.527, 0.9879, 0.8434], ["Zn", 0.434, 0.0293, 0.1155], ["O", 0.6269, 0.9043, 0.5122], ["Zn", 0.6586, 0.5196, 0.0225], ["O", 0.6428, 0.055, 0.7018], ["Zr", 0.4651, 0.2798, 0.7621], ["O", 0.8949, 0.9128, 0.64], ["O", 0.1267, 0.1019, 0.2792], ["O", 0.5989, 0.1041, 0.3961], ["Zr", 0.1334, 0.3751, 0.8606], ["Zn", 0.7246, 0.2183, 0.6982], ["O", 0.2497, 0.338, 0.0091], ["O", 0.3838, 0.0337, 0.2895], ["Zr", 0.8041, 0.6108, 0.5026], ["O", 0.3709, 0.9424, 0.5288], ["O", 0.9588, 0.7267, 0.8746]]}, "structure_after_r2scan": {"lattice_angstrom": [[10.929, 0.276, -0.056], [0.276, 10.941, -0.209], [-0.056, -0.209, 11.288]], "sites_fractional": [["O", 0.6872, 0.589, 0.8732], ["O", 0.7864, 0.7815, 0.0529], ["O", 0.1672, 0.539, 0.7327], ["O", 0.9593, 0.3606, 0.9037], ["O", 0.3991, 0.8161, 0.1379], ["O", 0.6577, 0.8503, 0.2511], ["Zr", 0.5979, 0.2741, 0.0252], ["Zr", 0.3358, 0.4997, 0.0303], ["Zr", 0.0295, 0.6901, 0.0171], ["O", 0.9886, 0.7502, 0.1949], ["Zr", 0.2397, 0.2462, 0.6075], ["O", 0.4871, 0.1685, 0.9053], ["O", 0.6367, 0.6203, 0.1458], ["Zr", 0.5836, 0.5113, 0.281], ["Zr", 0.2383, 0.4436, 0.3256], ["O", 0.3685, 0.1772, 0.4606], ["Zn", 0.2462, 0.7313, 0.4792], ["Zr", 0.91, 0.3898, 0.1942], ["O", 0.3962, 0.124, 0.685], ["O", 0.9253, 0.9905, 0.9797], ["Zn", 0.0091, 0.7721, 0.7064], ["Zn", 0.5686, 0.7702, 0.0858], ["Zr", 0.7487, 0.9608, 0.371], ["O", 0.7917, 0.5256, 0.3031], ["O", 0.7048, 0.455, 0.5699], ["O", 0.1849, 0.8506, 0.3616], ["Zn", 0.4917, 0.8536, 0.3105], ["O", 0.4087, 0.7308, 0.3921], ["O", 0.2605, 0.262, 0.7943], ["O", 0.879, 0.2707, 0.3246], ["Zn", 0.0825, 0.957, 0.9007], ["O", 0.7056, 0.7038, 0.6256], ["O", 0.1482, 0.0922, 0.5441], ["O", 0.3633, 0.654, 0.9193], ["Zr", 0.4803, 0.2319, 0.3144], ["O", 0.3449, 0.9459, 0.8552], ["Zn", 0.008, 0.8415, 0.342], ["O", 0.7328, 0.1399, 0.9752], ["O", 0.6462, 0.3276, 0.8175], ["Zn", 0.285, 0.1248, 0.8987], ["O", 0.6139, 0.6254, 0.4237], ["O", 0.9056, 0.1293, 0.7648], ["O", 0.6356, 0.3407, 0.334], ["Zr", 0.8094, 0.6947, 0.214], ["Zr", 0.7663, 0.9703, 0.0476], ["Zn", 0.5057, 0.426, 0.5361], ["Zn", 0.2848, 0.7428, 0.2431], ["O", 0.9138, 0.4409, 0.4897], ["O", 0.0779, 0.3332, 0.6732], ["O", 0.3614, 0.3939, 0.6409], ["Zr", 0.0725, 0.4877, 0.5686], ["O", 0.0912, 0.3993, 0.2239], ["Zn", 0.6636, 0.4976, 0.7337], ["Zr", 0.3465, 0.5764, 0.7513], ["O", 0.5642, 0.9357, 0.0175], ["O", 0.9619, 0.6467, 0.5928], ["O", 0.4142, 0.4355, 0.8668], ["O", 0.1436, 0.8244, 0.9992], ["O", 0.4313, 0.4338, 0.3748], ["O", 0.1053, 0.9235, 0.7238], ["O", 0.8176, 0.018, 0.2154], ["O", 0.7516, 0.3597, 0.0832], ["Zr", 0.511, 0.068, 0.5481], ["Zn", 0.7785, 0.7281, 0.8821], ["O", 0.18, 0.3538, 0.4698], ["O", 0.569, 0.2589, 0.5902], ["O", 0.1471, 0.5522, 0.9711], ["O", 0.3185, 0.7282, 0.637], ["O", 0.2921, 0.0855, 0.0664], ["Zr", 0.9782, 0.0528, 0.6094], ["O", 0.4955, 0.4212, 0.1147], ["Zn", 0.9576, 0.1126, 0.2762], ["Zr", 0.9184, 0.1856, 0.939], ["O", 0.9749, 0.2231, 0.1163], ["O", 0.1037, 0.1403, 0.9353], ["Zr", 0.2534, 0.0286, 0.3924], ["O", 0.3109, 0.2777, 0.2434], ["O", 0.5467, 0.1688, 0.155], ["O", 0.7148, 0.8958, 0.8509], ["Zr", 0.7718, 0.3082, 0.464], ["Zr", 0.5075, 0.7369, 0.5568], ["O", 0.9353, 0.9946, 0.4199], ["O", 0.8296, 0.1709, 0.5606], ["Zn", 0.3159, 0.8202, 0.9768], ["O", 0.5047, 0.5768, 0.651], ["Zr", 0.7197, 0.8795, 0.6737], ["O", 0.8978, 0.5585, 0.0956], ["O", 0.5233, 0.8536, 0.708], ["O", 0.1692, 0.5827, 0.4421], ["O", 0.2886, 0.5729, 0.1973], ["O", 0.8394, 0.7635, 0.3877], ["Zr", 0.1723, 0.2141, 0.1256], ["Zn", 0.2859, 0.9099, 0.6866], ["Zr", 0.5276, 0.9849, 0.8442], ["Zn", 0.4398, 0.0178, 0.1247], ["O", 0.6233, 0.9002, 0.5037], ["Zn", 0.7455, 0.5122, 0.006], ["O", 0.6326, 0.0582, 0.7014], ["Zr", 0.4691, 0.285, 0.7585], ["O", 0.8888, 0.8996, 0.6253], ["O", 0.1353, 0.1015, 0.2732], ["O", 0.6263, 0.1096, 0.4008], ["Zr", 0.1245, 0.3922, 0.8541], ["Zn", 0.7394, 0.2023, 0.7176], ["O", 0.2364, 0.3461, 0.0131], ["O", 0.4143, 0.0188, 0.2989], ["Zr", 0.8036, 0.6046, 0.4941], ["O", 0.3689, 0.9401, 0.5301], ["O", 0.9524, 0.7195, 0.8583]]}, "run_times": ["r²SCAN and HSE06 on the channel's crystal in our DFT code (8 atoms): 8 s on 16 vCPUs (Intel Xeon).", "melt, quench and vibrations of the glass with PET-MAD, 6 runs (109 atoms): 2,096 to 2,521 s each on 4 vCPUs (AMD EPYC).", "r²SCAN relaxation of the glass in our DFT code, 6 runs (109 atoms): 171 to 1,187 s each on 16 vCPUs (AMD EPYC, Intel Xeon).", "levels of the glass in our DFT code, once with HSE06 and twice with dielectric-dependent PBE0, 6 runs (109 atoms): 314 to 492 s each on 16 vCPUs (AMD EPYC, Intel Xeon).", "melt and quench of the insulator on the channel with PET-MAD, 10 runs (284 atoms): 962 to 2,469 s each on 16 vCPUs (AMD EPYC).", "r²SCAN relaxation of the stack in our DFT code, 10 runs (380 atoms): 223 to 596 s each on 16 vCPUs (Intel Xeon)."]}